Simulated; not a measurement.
{"formula": "MgZr5In3", "space_group": "P6_3/mcm", "property": "plasma frequency and Fermi velocity", "method": {"name": "r²SCAN", "program": "The DFT code and BoltzTraP2 26.3.1", "known_error": "In our tests on 28 metals, its plasma frequencies missed the measured ones by 13% in the median and were mostly too high, most of all in the magnets Fe and FeSn, at 1.7 and 2.6 times the measured."}, "notes": ["BoltzTraP2 interpolated the bands from 128 irreducible k-points. The sums over the Fermi surface are at 300 K, without spin–orbit coupling. The plasma frequency is Drude's, unscreened. All electrons are taken to have one mean free path λ, which isn't calculated. Correlations that make electrons heavier are left out."], "values": {"plasma_frequency_eV": 3.21, "rms_fermi_velocity_1e5_m_per_s": 3.5, "resistivity_times_mean_free_path_1e-16_ohm_m2": 17.4, "lowest_plasma_frequency_eV": 1.98, "highest_plasma_frequency_eV": 4.81, "resistivity_times_mean_free_path_along_best_axis_1e-16_ohm_m2": 7.93, "resistivity_times_mean_free_path_along_worst_axis_1e-16_ohm_m2": 43.1}, "structure": {"cell": {"a": 8.754, "c": 6.017}, "sites": [["Mg", "2b", 0, 0, 0], ["Zr", "4d", "1/3", "2/3", 0], ["Zr", "6g", 0.3223, 0, 0.25], ["In", "6g", 0.6542, 0, 0.25]], "relaxed_in": "r²SCAN", "starting_structure": "a calculated one from the Alexandria database"}, "ground_state": {"method": "r²SCAN", "program": "dft", "energy_above_hull_meV_per_atom": 8, "magnetic_order": "none"}, "notes_on_the_results": {"notes": ["The plasma frequency is 1.98 eV in the ab plane and 4.81 along c, with a root mean square of 3.21. On their own k-mesh, these sums have 0.72 states per eV and atom at the Fermi level.", "The resistivity times λ is 43.1 × 10⁻¹⁶ Ω m² in the ab plane and 7.93 along c, with a harmonic mean of 17.4."]}, "run_times": {"this_property": ["r²SCAN single point with band energies, 5 runs (18 atoms, 175 k-points): from 10 s (bands at 128 k-points) to 81 s (bands at 320 k-points) on 16 vCPUs, summing to 3.2 min.", "BoltzTraP2, band interpolation and Boltzmann transport, 3 runs (18 atoms, 12 bands): from 3 s (60 irreducible k-points) to 4 s (128 irreducible k-points) on 4 vCPUs (AMD EPYC), summing to 11 s.", "Together these used 52 vCPU-minutes."]}}